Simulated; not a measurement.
{"formula": "LiCa2IO6", "space_group": "P2_1/c", "property": "refractive index and optical absorption", "method": {"name": "r²SCAN by independent particles, moved to HSE06's gap, without excitons, local fields, phonons or spin–orbit coupling", "program": "dft", "known_error": "In our tests on 54 crystals with direct gaps over 1.2 eV, it missed the refractive index measured below the gap by 3% on average, while Abbe numbers were about a quarter too high, and absorption near the edge was often only half the measured."}, "notes": ["If p, d or f levels of I form a band edge, spin–orbit coupling mixes them, which can brighten a weak or forbidden transition, though not one that parity forbids.", "The remaining notes are on the crystal's structure and ground state.", "The gap in r²SCAN is typically 20 to 30% too narrow, by our tests."], "values": {"refractive_index_at_long_wavelengths": 1.82, "electronic_permittivity": 3.33, "refractive_index_at_589_nm": 1.85, "refractive_index_at_589_nm_by_polarisation": {"at 18° from c": 1.84, "along b": 1.85, "at 16° from a": 1.85}, "birefringence_at_long_wavelengths": 0.013, "birefringence_at_589_nm": 0.014, "abbe_number": 49, "onset_of_direct_absorption_at_1_per_μm_eV": 5.35, "onset_above_band_gap_eV": 0.32, "onset_of_direct_absorption_at_10_per_μm_eV": 5.76, "direct_absorption_at_589_nm_per_μm": 0, "efficiency_of_an_ideal_solar_cell_0.5_μm_thick_by_direct_absorption_percent": 0.0}, "structure": {"cell": {"a": 5.436, "b": 5.614, "c": 9.365, "beta": 124.93}, "sites": [["Li", "2a", 0, 0, 0], ["Ca", "4e", 0.2346, 0.0556, 0.7477], ["I", "2d", 0.5, 0, 0.5], ["O", "4e", 0.1767, 0.1861, 0.4574], ["O", "4e", 0.268, 0.7234, 0.4489], ["O", "4e", 0.3559, 0.0318, 0.2648]], "relaxed_in": "r²SCAN", "starting_structure": "a guess, made by putting other elements into another crystal's structure, and relaxing or resizing it with learned potentials"}, "ground_state": {"method": "r²SCAN", "program": "dft", "energy_above_hull_meV_per_atom": 0, "magnetic_order": "none"}, "notes_on_the_results": {"notes": ["Every transition is moved up by 1.18 eV, which makes the least direct gap 5.21 eV, as in HSE06. The band gap in HSE06 is 5.02 eV, and without phonons nothing is absorbed between the two.", "The transition across r²SCAN's least direct gap, at Γ, is forbidden or nearly so: its Kane energy 2|p|²/m is under 0.01 eV. The first transition at that point whose mean Kane energy is 1 eV or more lies 0.46 eV higher.", "The polarisations' onsets lie close together: their spread, from where one reaches 1 per μm to where all do, is 0.06 eV.", "Up to 12 eV, the mean ε₂, smoothed by 0.1 eV, has peaks of 2.2 at 6.7 eV and 8.3 at 11.2 eV.", "The onsets share the error of HSE06's gap. In our tests on crystals other than halides to which it gave 4 to 6 eV, HSE06 missed 14 measured band gaps by 0.4 eV on average, nearly always too narrow, and 28 edges of absorption by as much, either way."]}, "run_times": {"this_property": ["HSE06 single point with band energies (20 atoms, 24 k-points, bands at 5 k-points): 14 s on 16 vCPUs (AMD EPYC).", "r²SCAN single point with independent-particle optics (20 atoms, 72 k-points, 36-point k-mesh for the optics, 150 bands, k·p interpolation between the k-points): 1.7 min on 4 vCPUs (Intel Xeon).", "r²SCAN single point with independent-particle optics (20 atoms, 72 k-points, 1 k-point for the optics, 53 empty bands): 39 s on 4 vCPUs (Intel Xeon).", "Together these used 13 vCPU-minutes."]}}